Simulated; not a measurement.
{"formula": "Hf2SnC", "space_group": "P6_3/mmc", "property": "relaxed structure and ground state", "method": {"name": "BEEF-vdW", "program": "VASP 6.6.1", "in_general": "The crystal is relaxed with density functional theory in VASP, a plane-wave PAW code, using BEEF-vdW, a nonlocal van der Waals functional that was trained on molecules, solids and surfaces, with spin. DFT starts from a learned potential's guess (PET-MAD or PET-OMat) where that lies near the starting structure, and from the starting structure too where the guess goes far. A few collinear magnetic orders are tried wherever a moment survives, and the relaxation keeps the starting symmetry unless such an order lowers it. All this is at 0 K, for perfectly ordered crystals, without zero-point energy, spin–orbit coupling or a Hubbard U. VASP gives the energies, forces and stresses, and our own optimiser moves the atoms and the cell, with the stress corrected for the finite cutoff."}, "values": {"volume_Å3_per_atom": 17.56, "density_g_per_cm3": 11.53, "formation_energy_eV_per_atom": -0.715, "band_gap_eV": 0.0, "magnetic_order": "none"}, "structure": {"cell": {"a": 3.345, "c": 14.5}, "sites": [["Hf", "4f", "1/3", "2/3", 0.5847], ["Sn", "2c", "1/3", "2/3", 0.25], ["C", "2a", 0, 0, 0]], "relaxed_in": "BEEF-vdW", "starting_structure": "a calculated one from the Materials Project", "before_relaxation": {"space_group": "P6_3/mmc", "cell": {"a": 3.327, "c": 14.416}, "sites": [["Hf", "4f", "1/3", "2/3", 0.5844], ["Sn", "2c", "1/3", "2/3", 0.25], ["C", "2a", 0, 0, 0]]}}, "notes_on_the_results": {"notes": ["Relaxed Hf₂SnC: space group P6_3/mmc, 8 atoms in the primitive cell, 17.56 Å³ per atom, 11.53 g/cm³", "Neighbours: Hf has 3 C at 2.29 Å, 3 Sn at 3.08 Å and 9 Hf (3 at 3.13 and 6 at 3.34 Å). Sn has 6 Hf at 3.08 Å and 6 Sn at 3.34 Å [anticuboctahedron]. C has 6 Hf at 2.29 Å [CHf₆ octahedron, angles 86 to 94°].", "Formation energy: −0.715 eV per atom, from hcp Hf (space group P6_3/mmc), grey Sn (space group Fd-3m) and graphite (space group P6_3/mmc).", "Magnetism: no moments. No lower state came from starting with parallel spins.", "Band gap (BEEF-vdW): none, so it is a metal. The density of states at the Fermi level, averaged over about 0.1 eV, is 0.38 per eV per atom."]}, "run_times": {"this_calculation": ["VASP, BEEF-vdW single point, 4 runs (8 atoms): from 50 s (72 k-points, spin-polarised, light settings) to 87 s (432 k-points) on 16 vCPUs (AMD EPYC), summing to 4.3 min.", "The learned potential PET-OMat, finite-difference Hessian to precondition DFT's relaxation, 2 runs (8 atoms): 7 to 13 s each on 4 vCPUs (AMD EPYC).", "VASP, BEEF-vdW relaxation, 2 runs (8 atoms, 4 steps): 3.2 min (162 k-points) and 5.0 min (432 k-points) on 16 vCPUs (AMD EPYC).", "VASP, BEEF-vdW single point with band energies (8 atoms, 432 k-points, bands at 96 k-points): 2.6 min on 16 vCPUs (AMD EPYC).", "Together these used 4.0 vCPU-hours."]}}